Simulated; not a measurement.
{"formula": "Ga2O3", "space_group": "R-3c", "property": "point defect", "of": {"defect": "F on O's site"}, "method": {"name": "HSE06 supercell at one k-point, with the atoms relaxed from where r²SCAN left them after a search in PBEsol, and corrected for its size, with r²SCAN's changes of energy in a larger supercell of 190 atoms", "program": "VASP 6.6.1, with our DFT code for the band gap and the permittivities, and pydefect 0.10.1 for the correction", "known_error": "Twenty donors' levels were 0.13 eV from measured ones on average, but the eight deeper than 0.1 eV were 0.3 off and the worst 1.2; those tests had no larger supercell and no relaxation in the hybrid."}, "notes": ["Charges from +1 to −1 were calculated, in a supercell of 80 atoms whose images lie 10.0 Å apart. There, at one mean-value k-point, away from Γ, VASP relaxed nine defect structures with PBEsol, and then, with r²SCAN, the best at each charge that the defect held. A relaxation stops, often at its first step in the second functional, once it is predicted to gain under 4 meV more in the first or 8 meV in the second, and that gain is counted. One that runs out of steps may have up to 50 meV left. The size correction (after Kumagai and Oba) uses a static permittivity of 12.3 to 18.0 by axis.", "A DX centre isn't ruled out, since the search has missed that deep state of charge −1 in other such donors. Only the nearest neighbours are listed, so longer bonds may be left out.", "The remaining notes are on the crystal's structure and ground state.", "The measured crystal that matches it was made under high pressure, and may be only metastable at normal pressure.", "A real form can lie above another if it is made at high pressure or temperature. DFT can also misrank two forms, as r²SCAN puts rutile above anatase, and hcp Co above bcc.", "The gap in r²SCAN is typically 20 to 30% too narrow, by our tests."], "caution": "Some of these results are doubtful; see the notes after them.", "structure": {"cell": {"a": 4.985, "c": 13.441}, "sites": [["Ga", "12c", 0, 0, 0.1446], ["O", "18e", 0.3036, 0, 0.25]], "relaxed_in": "r²SCAN", "starting_structure": "a measured one from the Crystallography Open Database"}, "values": {"host_band_gap_eV": 4.62, "stable_charges": [1, 0], "further_charges_may_be_stable": true, "transition_levels": [{"charges": "+1/0", "above_valence_band_eV": 4.6, "below_conduction_band_eV": 0.02, "kind": "shallow donor"}]}, "ground_state": {"method": "r²SCAN", "program": "our DFT code", "energy_above_hull_meV_per_atom": 18, "magnetic_order": "none"}, "notes_on_the_results": {"notes": ["VASP then relaxed the perfect cell and two of the defect's structures in HSE06, on the same lattice. The perfect cell's atoms hardly moved. The valence-band top is the perfect cell's highest level, moved by r²SCAN's step from its k-point to the true top, and the gap of 4.6 eV is HSE06's by our DFT code.", "With r²SCAN, VASP also relaxed the states that are stable or nearly so in a larger supercell, of 190 atoms whose images lie 13.3 Å apart, and corrected them likewise. That changed their energies by +0.01 eV at +1. HSE06 wasn't run in that cell, and its energies at those charges are given the same changes.", "As the Fermi level rises through the gap, the defect's charge goes from +1 to 0. (+1/0) is shallow: no deeper state of its electron was found, and a hydrogen-like model with a calculated band mass of 0.26 free-electron masses binds it by roughly 0.018 eV. No negative state was found to be stable in the gap.", "Counting from the valence-band top, the study from r²SCAN's energies, in the same gap, has (+1/0) shallow, about 0.018 eV from the conduction-band bottom by a hydrogen-like model.", "At a charge of +1, it has 4 Ga at 2.03 to 2.29 Å, where O had 4 Ga at 1.92 to 2.08 Å.", "In HSE06 some of the charge is in a band at a charge of 0, so that state is left out.", "The defect's own relaxation in HSE06 gained 0.01 eV at +1.", "These further numbers aren't settled. A state at a charge of 0 isn't counted, since some of the charge is in a band. If it is counted, then by HSE06's own states, at +1 and 0, (+1/0) lies 0.79 eV inside the conduction band. The energy of so spread an electron depends on the cell. At its one k-point, the perfect crystal's lowest empty level lies 1.21 eV above the conduction-band bottom, and the electron gains up to 0.17 eV by exchange with itself.", "A shallow level's depth isn't the hybrid's own, since the model takes its mass and permittivity from the study in r²SCAN. HSE06 often makes so wide a gap too narrow, by a few tenths of an eV or, in the widest, by over 2 eV, so levels may lie further from one edge or both than is given, and one just inside the true gap may be missed.", "The remaining notes are on the crystal's structure and ground state.", "The crystal lies 18 meV per atom above another structure of this formula, a measured one (COD 2004987) in space group C2/m."]}, "run_times": {"this_property": ["Our DFT code, r²SCAN single point (10 atoms, 98 k-points): 4 s on 4 vCPUs (AMD EPYC).", "Our DFT code, HSE06 single point with band energies (10 atoms, 4×4×4 k-mesh, bands at 1 k-point): 14 s on 16 vCPUs (AMD EPYC).", "Our DFT code, r²SCAN single point with band energies (10 atoms, 6×6×6 k-mesh, bands at 4 k-points): 6 s on 4 vCPUs (AMD EPYC).", "Our DFT code, r²SCAN DFPT Γ-point phonons, permittivity and Born charges with their ground state (10 atoms, 98 k-points, 98-point k-mesh for the density and further k-points of its own for the field's response): 11 s on 16 vCPUs (AMD EPYC).", "pydefect, finite-size charge corrections, 12 runs: 2 to 4 s each on 4 vCPUs, summing to 30 s.", "Its runs, timed or not, include those on the perfect crystal, and the semilocal search for the defect's structures."]}}